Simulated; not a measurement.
{"molecule": "Me-amd", "what": "The cross section and rate for the ionisation of the neutral radical of the N,N'-dimethylacetamidinato ligand by electrons, with its polarisability, in the gas", "formula": "C4H9N2", "smiles": "C[N]C(C)=NC", "about": "Each species is calculated as one molecule in vacuum, in its lowest form found. Molecules are chosen to fill series, and some have never been made.", "method": {"structure": "The lowest form found of the neutral, a doublet, from starts that the learned potential OrbMol-v2 proposed. It was relaxed in ωB97X-D3(BJ), in PySCF.", "cross_section": "The binary-encounter-Bethe (BEB) model of Kim and Rudd (Phys. Rev. A 50, 3954), a formula with no fitted constant, on the binding and kinetic energies of Hartree–Fock orbitals from PySCF 2.15.1. Those are in def2-TZVP. The level with the largest share (97%) of the orbital that ωB97X-D3(BJ)'s ion lacks is moved to ωB97M-V's vertical ionisation energy, as is any that lies above that, and the others keep Hartree–Fock's energies, which are often too deep. The rates depend strongly on those levels, so they're rougher than the peak. It's the total over all the ions that a collision gives, but leaves out excitation followed by autoionisation. Orbitals of like energies are listed together.", "on_G₀W₀'s_levels": "The same sum, on ωB97X-D3(BJ)'s orbitals in that basis, with their binding energies from PySCF's G₀W₀ (density-fitted, by analytic continuation), and with no level moved. Each estimates a band of the photoelectron spectrum, without spin–orbit coupling, though beyond about 20 eV a real band often breaks up into satellites. Levels that DFT puts deeper than 40 eV only keep DFT's energies, and are marked so. A level's make-up is Löwdin's, in the free atoms' orbitals. Each spin has levels of its own, which only roughly stand for the ion's multiplets.", "dipole_and_polarisability": "ωB97M-V without its VV10 term, in PySCF, with all electrons in x2c-TZVPPall and diffuse functions. The polarisability is the electronic part alone, from the dipole in small static fields."}, "checks_against_measurements": ["On 13 measured peak cross sections of main-group molecules (etchants, CO2 and halides of Si, Ga, Ge and Sn), BEB on Hartree–Fock's levels is off by a mean of 1.54 Å² (20.6%), and it misses the limits that were set beforehand (20% in values, 50% in their differences, and 85% of those with the right sign). Its mean signed error is -9.8%, and its largest is 3.71 Å². Its differences between related molecules are 38% off, and 10 of the 11 that are clearly not zero have the right sign. On those 13, BEB on G₀W₀'s levels is off by 22.7%, and misses the limits too. On 7 more (alcohols, oxides of nitrogen and C2H2), which are too few to judge, the two are off by 12.5% and 20.6%, or 16.1% and 19.5% with a rough value for SiMe4.", "The rates, and the cross sections away from the peak, aren't checked.", "On 240 measured photoelectron bands up to 20 eV, of 50 small closed-shell molecules with no metal (matched in order), G₀W₀ is off by a mean of 0.24 eV (1.6%) and at most 1.0 eV, which passes the limit of 3% that was set beforehand. On 58 measured first bands of closed shells, many with heavy atoms, G₀W₀ is off by a mean of 0.15 eV (1.3%) and at most 0.5 eV, which passes the limit of 3% that was set beforehand. Radicals' aren't checked.", "On 16 measured polarisabilities (of hydrides, halides, three metallocenes and OsO4), ωB97M-V is off by a mean of 0.31 Å³ (3.6%), which passes the limit of 6% that was set beforehand, as do its trends. It had no case like this one, so this counts as unchecked."], "vertical_ionisation_energy_eV": {"ωB97M-V": 8.99, "PBE0-D3(BJ)": 9.03, "r²SCAN-D4": 8.95, "B2GP-PLYP-D3(BJ)": 8.93, "CCSD(T)": 9.06}, "Hartree–Fock_orbitals_[binding_eV,kinetic_eV,electrons]": [[10.7, 47.0, 1], [11.2, 32.5, 1], [11.2, 46.6, 2, "moved to the ionisation energy"], [11.4, 47.0, 1], [12.1, 47.7, 1], [13.1, 36.1, 1], [14.2, 36.0, 2], [15.0, 28.2, 4], [15.2, 26.5, 1], [15.4, 32.9, 2], [16.4, 29.7, 1], [16.6, 24.3, 1], [17.6, 32.6, 4], [18.0, 36.4, 1], [18.9, 42.4, 1], [19.4, 43.3, 1], [23.9, 42.2, 1], [24.4, 40.4, 1], [25.4, 39.1, 2], [27.2, 38.2, 2], [30.5, 48.8, 1], [32.4, 53.7, 1], [33.8, 47.9, 1], [35.0, 50.9, 1], [306.2, 435.9, 8], [423.5, 602.0, 4]], "BEB_cross_section_Å²": {"10 eV": 0.134, "12 eV": 0.526, "15 eV": 1.49, "20 eV": 4.23, "30 eV": 8.69, "50 eV": 12.7, "70 eV": 13.7, "100 eV": 13.5, "200 eV": 10.9, "500 eV": 6.48, "1000 eV": 3.94}, "its_peak": {"eV": 79, "Å²": 13.8}, "BEB_rate_coefficient_for_Maxwellian_electrons_m³_per_s": {"kT = 2 eV": {"value": 3e-16, "with_the_methods'_highest_and_lowest_ionisation_energies": [2.9e-16, 3e-16]}, "kT = 3 eV": {"value": 2.3e-15, "with_the_methods'_highest_and_lowest_ionisation_energies": [2.3e-15, 2.4e-15]}, "kT = 5 eV": {"value": 1.6e-14, "with_the_methods'_highest_and_lowest_ionisation_energies": [1.6e-14, 1.6e-14]}, "kT = 10 eV": {"value": 8.7e-14, "with_the_methods'_highest_and_lowest_ionisation_energies": [8.6e-14, 8.7e-14]}}, "on_G₀W₀'s_levels": {"G₀W₀_levels_[binding_eV,kinetic_eV,electrons,make-up]": [[9.4, 47.9, 1, "81% N 2p"], [9.7, 48.5, 1, "63% N 2p"], [10.0, 49.0, 2, "66% N 2p"], [10.5, 49.6, 1, "71% N 2p"], [10.9, 34.3, 1, "52% C 2p, 28% N 2p"], [12.0, 36.0, 1, "40% C 2p, 34% N 2p"], [13.4, 36.8, 2, "58% C 2p, 26% H 1s"], [14.2, 29.5, 3, "60% C 2p, 34% H 1s"], [14.4, 27.2, 2, "58% C 2p, 34% H 1s"], [14.4, 33.7, 2, "54% C 2p, 28% H 1s"], [15.0, 28.7, 1, "51% C 2p, 28% H 1s"], [15.6, 25.4, 1, "59% C 2p, 24% H 1s"], [15.9, 28.1, 1, "51% C 2p, 26% N 2p"], [15.9, 32.7, 2, "52% C 2p, 22% N 2p"], [16.4, 36.0, 2, "48% C 2p, 26% N 2p"], [17.3, 43.3, 2, "38% C 2p"], [21.5, 42.5, 2, "32% C 2s, 29% H 1s"], [22.5, 40.3, 2, "40% C 2s, 29% H 1s"], [23.9, 39.3, 2, "50% C 2s, 24% H 1s"], [26.6, 50.7, 1, "41% N 2s, 25% C 2p"], [27.3, 52.9, 1, "46% N 2s, 26% C 2p"], [29.2, 49.9, 2, "42% N 2s, 34% C 2s"], [280.2, 435.5, 8, "99% C 1s", "DFT's"], [392.3, 601.4, 4, "100% N 1s", "DFT's"]], "BEB_cross_section_Å²": {"10 eV": 0.054, "12 eV": 0.616, "15 eV": 1.87, "20 eV": 5.19, "30 eV": 10.2, "50 eV": 14.4, "70 eV": 15.4, "100 eV": 15.0, "200 eV": 12.0, "500 eV": 7.08, "1000 eV": 4.3}, "its_peak": {"eV": 76, "Å²": 15.4}, "BEB_rate_coefficient_for_Maxwellian_electrons_m³_per_s": {"kT = 2 eV": 3.4e-16, "kT = 3 eV": 2.8e-15, "kT = 5 eV": 1.9e-14, "kT = 10 eV": 1e-13}, "agreement": "Its first level, at 9.37 eV, is 4% above ωB97M-V's vertical ionisation energy. Its peak is 12% above that on Hartree–Fock's levels, and its rate at kT = 3 eV is 19% above theirs."}, "in_ωB97M-V": {"dipole_moment_D": 1.63, "mean_polarisability_Å³": 10.7}, "atoms_in_ωB97X-D3(BJ)_Å": "C 0.000 0.000 0.000; N -1.306 -0.522 -0.326; C -2.321 0.328 -0.361; C -2.174 1.808 -0.080; N -3.558 -0.088 -0.654; C -3.781 -1.487 -0.929; H 0.012 0.469 1.001; H 0.738 -0.814 -0.012; H 0.322 0.775 -0.720; H -1.777 1.979 0.934; H -3.151 2.299 -0.169; H -1.472 2.277 -0.788; H -4.547 -1.852 -0.222; H -2.884 -2.119 -0.870; H -4.233 -1.567 -1.933", "run_times": ["ωB97X-D3(BJ) relaxations of a neutral species, with its vibrations, and its single points in four functionals and with spin–orbit coupling, and its ions at that structure, its Hartree–Fock orbitals and its dipole in small fields, in PySCF (15 atoms): 514 s on 8 vCPUs (AMD EPYC).", "ωB97X-D3(BJ) single points of a neutral and its cation, with the neutral's Hartree–Fock orbitals and G0W0 levels, in PySCF (15 atoms): 69 s on 4 vCPUs (AMD EPYC)."]}